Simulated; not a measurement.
{"material": "amorphous HfO₂", "defect": "Rh in place of Hf", "method": "These results are calculated by density functional theory, in the hybrid HSE06 unless a key names another functional. The film is modelled by 6 periodic cells, with no surface, which were chosen from 12 for a low energy and a wide gap. First the learned potential PET-MAD-S 1.6 quenched them from the melt at about 70 K/ps, with springs to keep hot anions from pairing. r²SCAN then aged each by keeping whichever of over 100 local disturbances lowered it, and r²SCAN+rVV10 relaxed it to zero stress. Plain r²SCAN then relaxed its atoms once more. Each site is a random Hf atom of a cell. The film only relaxes about the defect, and isn't melted or annealed with it, so an impurity that was there during growth may be bonded otherwise. Our plane-wave PAW DFT code relaxed each charge at fixed volume and spin, first in r²SCAN (500 eV) from distorted starts and from the neighbouring charges' structures, and then in HSE06 (450 eV) from the best of those, at Γ. Spin–orbit coupling and zero-point motion are left out. Charged cells have Kumagai and Oba's correction, and vertical levels that of Gake et al., both in our own code, with the film's dielectric constants from perturbation theory in r²SCAN, at Γ in one to three of its cells.", "known_error": "In our tests, mostly on vacancies, H and main-group guests in oxides and nitrides, a site's thermodynamic level in HSE06 moved by 0.05 eV in VASP at the same structures (root mean square), by 0.2 in a cell four times as large, and by 0.2 with 60% more starts, which moved a mean of six sites by 0.1. Most hardly moved, and a few by 1 eV or more. Those starts moved HSE06's vertical levels by 0.4 eV, and formation energies in both HSE06 and r²SCAN by 0.2, apart from two sites in Si₃N₄. Where we compared them, HSE06's gaps of such cells lay from about 1.5 eV under measured ones (SiO₂ and AlN) to about 1 over (Nb₂O₅), so whether a level near an edge is in a real film's gap isn't settled.", "check_against_measurements": "In HSE06, eleven vertical levels in amorphous oxides were 0.9 eV from measured absorption, photoemission and detrapping energies (root mean square), which misses our bar of 0.6, though an absorption also has the attraction that these leave out. The error in a change was 1.2 eV, against 2.1 for predicting none. HSE06's thermodynamic levels in two silicate glasses failed against redox potentials in melts: under 80% of pairs were in order, and changes were worse than predicting none. A melt compensates each charge and these cells don't, and the errors follow the defect's charge, by about 1 eV for each unit.", "definitions": "A level is the Fermi level at which two relaxed charges are equal in energy, whatever barrier lies between them. A vertical level keeps the atoms of its first charge, and has no attraction between electron and hole. Each method's edges are its own highest filled and lowest empty levels of the same cell with nothing added. They can be tail states, and they and the film's own traps can lie on the miscoordinated atoms that a fast quench leaves. U is the level at which a charge gains an electron less that at which it loses one. It is given only at sites where every carrier is on or beside the defect, and the spin on the Rh changes in both steps with no bond between anions made or broken, so its mean needn't be the difference of the mean levels. A carrier counts as spread if under about half of it lies in a sphere of 15 atoms' volume. So small a cell can't hold a shallow, hydrogen-like state. A state with no unpaired electron is spin-restricted. Each method has its own state of each charge, which is the lowest that it found, except that one with a spread carrier has to be 0.7 eV lower to count, and one with a carrier trapped elsewhere 0.5 eV. Charges that weren't tried can be lower, as the film itself can trap further carriers. A bond is any contact within 0.45 Å of the covalent radii's sum that no third atom bridges at over 80°. Formation energies have the Fermi level at the method's own valence edge, and exchange atoms with fcc Rh and hcp Hf. They leave out what the glass itself gained, where undoing the defect shows a gain. If the Rh held all the change, its formal valence would be the charge plus 4. An atom's spin or share is that in its Voronoi cell.", "charges_tried": ["+1", "0", "−1", "−2", "−3"], "site": "5 of 6", "place_angstrom": [2.11, 5.66, 0.87], "bonds_of_the_Hf_that_was_there_in_r2scan": "O at 2.01, O at 2.02, O at 2.08, O at 2.08, O at 2.14, O at 2.39 Å", "the_host_cells_atoms_by_number_of_bonds_in_r2scan": {"Hf": {"5": 1, "6": 17, "7": 16, "8": 1, "9": 1}, "O": {"2": 2, "3": 48, "4": 22}}, "structure_before_relaxing_made_from_the_r2scan_host": {"lattice_angstrom": [[11.121, 0.202, -0.323], [0.203, 11.042, -0.149], [-0.323, -0.149, 10.817]], "positions_angstrom": {"Hf1": [4.98, 5.27, 3.17], "Hf2": [10.66, 5.91, 9.07], "Hf3": [10.78, 9.32, 4.62], "Hf4": [8.72, 0.39, 9.89], "Hf5": [2.32, 7.56, 9.04], "Hf6": [1.1, 0.61, 3.82], "Hf7": [5.89, 2.84, 9.09], "Hf8": [9.4, 3.11, 7.99], "Hf9": [2.0, 3.44, 8.98], "Hf10": [10.93, 4.09, 4.29], "Hf11": [3.6, 10.79, 1.56], "Hf12": [7.27, 9.58, 3.83], "Hf13": [7.41, 6.51, 8.43], "Hf14": [3.95, 2.83, 0.96], "Hf15": [3.06, 3.45, 5.33], "Hf16": [5.07, 8.08, 0.46], "Hf17": [4.77, 7.04, 6.09], "Hf18": [9.9, 5.91, 1.85], "Hf19": [1.32, 6.04, 6.31], "Hf20": [1.15, 1.34, 0.29], "Hf21": [9.69, 2.65, 1.61], "Hf22": [2.74, 8.35, 3.7], "Hf23": [10.43, 8.99, 8.41], "Hf24": [6.66, 0.23, 1.15], "Hf25": [8.87, 1.4, 5.24], "Hf26": [3.83, 10.67, 5.91], "Hf27": [0.79, 0.04, 7.75], "Hf28": [7.2, 9.42, 6.94], "Hf29": [5.41, 1.33, 4.02], "Hf30": [8.52, 8.48, 0.38], "Hf31": [6.93, 5.32, 0.62], "Hf32": [4.43, 10.72, 9.2], "Hf33": [6.43, 3.91, 5.71], "Hf34": [0.59, 8.79, 1.26], "Hf35": [8.18, 6.65, 5.09], "O36": [8.67, 4.35, 1.07], "O37": [10.14, 7.97, 1.64], "O38": [5.57, 1.1, 10.1], "O39": [9.6, 5.77, 3.84], "O40": [1.12, 7.64, 5.08], "O41": [0.56, 7.69, 10.29], "O42": [5.56, 6.47, 1.66], "O43": [5.19, 10.17, 0.38], "O44": [9.01, 8.42, 4.2], "O45": [1.25, 2.38, 4.8], "O46": [3.94, 3.25, 9.78], "O47": [5.96, 7.8, 7.59], "O48": [0.91, 9.47, 3.23], "O49": [6.46, 4.76, 9.46], "O50": [1.7, 5.43, 9.55], "O51": [2.92, 0.15, 7.9], "O52": [0.31, 6.98, 7.92], "O53": [10.58, -0.02, 9.11], "O54": [3.12, 10.57, 3.61], "O55": [3.07, 6.75, 7.3], "O56": [9.07, 7.45, 9.44], "O57": [3.5, 6.95, 0.02], "O58": [9.49, 2.67, 3.74], "O59": [3.82, 1.52, 5.39], "O60": [0.0, 3.83, 8.78], "O61": [4.81, 3.33, 3.99], "O62": [5.56, 10.47, 4.6], "O63": [1.73, 7.18, 2.15], "O64": [0.06, 5.55, 0.54], "O65": [4.97, 1.23, 2.02], "O66": [7.13, 9.21, 1.81], "O67": [4.55, 5.03, 5.66], "O68": [10.21, 1.58, 6.78], "O69": [8.44, 3.38, 6.28], "O70": [6.57, 8.01, 5.03], "O71": [6.51, 7.24, 10.26], "O72": [10.36, 2.31, -0.39], "O73": [5.53, 10.49, 7.42], "O74": [10.8, 5.14, 6.0], "O75": [7.87, 2.03, 8.84], "O76": [2.0, 3.34, 0.27], "O77": [7.16, 0.42, 3.14], "O78": [8.53, 7.67, 6.91], "O79": [7.39, 10.06, 10.35], "O80": [1.75, 4.89, 4.66], "O81": [3.7, 8.69, 5.56], "O82": [8.36, -1.0, 8.35], "O83": [6.99, 5.67, 6.59], "O84": [2.42, 1.56, 2.18], "O85": [3.38, 4.58, 2.01], "O86": [4.05, 6.82, 4.01], "O87": [1.18, 1.61, 9.02], "O88": [6.84, 5.29, 4.09], "O89": [5.77, 3.83, 1.31], "O90": [3.92, 8.78, 2.04], "O91": [2.39, 3.99, 7.09], "O92": [8.87, 5.04, 8.53], "O93": [8.27, 1.39, 0.86], "O94": [10.12, 9.84, -0.04], "O95": [8.08, 10.58, 5.48], "O96": [11.11, 1.24, 1.8], "O97": [1.44, 9.28, 8.47], "O98": [1.82, 10.35, 0.72], "O99": [5.49, 3.0, 7.24], "O100": [10.67, 9.74, 6.53], "O101": [1.69, 10.79, 5.66], "O102": [6.91, 2.06, 5.01], "O103": [10.45, 11.26, 4.11], "O104": [3.31, 0.96, -0.1], "O105": [8.13, 6.72, 1.45], "O106": [3.96, 8.71, 9.39], "O107": [11.02, 4.19, 2.27], "Rh108": [2.11, 5.66, 0.87]}}, "gap_in_hse06_ev": 5.72, "gap_in_r2scan_ev": 4.56, "levels": [{"charges": "+1/0", "above_valence_edge_in_hse06_ev": 1.2, "below_conduction_edge_in_hse06_ev": 4.52, "above_valence_edge_in_r2scan_ev": 0.67}, {"charges": "0/−1", "above_valence_edge_in_hse06_ev": 1.61, "below_conduction_edge_in_hse06_ev": 4.11, "above_valence_edge_in_r2scan_ev": 1.05}, {"charges": "−1/−2", "above_valence_edge_in_hse06_ev": 2.53, "below_conduction_edge_in_hse06_ev": 3.18, "above_valence_edge_in_r2scan_ev": 1.87}, {"charges": "−2/−3", "above_valence_edge_in_hse06_ev": 3.96, "below_conduction_edge_in_hse06_ev": 1.75, "above_valence_edge_in_r2scan_ev": 3.08}], "vertical_levels": [{"from_charge": "+1", "to_charge": "0", "above_valence_edge_in_hse06_ev": 2.15, "below_conduction_edge_in_hse06_ev": 3.56}, {"from_charge": "0", "to_charge": "+1", "above_valence_edge_in_hse06_ev": 0.32, "below_conduction_edge_in_hse06_ev": 5.39}, {"from_charge": "0", "to_charge": "−1", "above_valence_edge_in_hse06_ev": 2.95, "below_conduction_edge_in_hse06_ev": 2.77}, {"from_charge": "−1", "to_charge": "0", "above_valence_edge_in_hse06_ev": 0.55, "below_conduction_edge_in_hse06_ev": 5.16}, {"from_charge": "−1", "to_charge": "−2", "above_valence_edge_in_hse06_ev": 4.01, "below_conduction_edge_in_hse06_ev": 1.71}, {"from_charge": "−2", "to_charge": "−1", "above_valence_edge_in_hse06_ev": 1.42, "below_conduction_edge_in_hse06_ev": 4.3}, {"from_charge": "−2", "to_charge": "−3", "above_valence_edge_in_hse06_ev": 5.27, "below_conduction_edge_in_hse06_ev": 0.45}, {"from_charge": "−3", "to_charge": "−2", "above_valence_edge_in_hse06_ev": 2.39, "below_conduction_edge_in_hse06_ev": 3.33}], "u_by_charge_in_hse06_ev": {"0": 0.41, "−1": 0.93, "−2": 1.43}, "states_in_hse06": [{"charge": "+1", "unpaired_electrons": 2, "carriers": "on or beside the defect", "lowest_of_the_charges_tried_at_fermi_levels": "below 1.20 eV", "formation_energy_in_r2scan_ev": 9.46, "correction_included_in_hse06_ev": -0.06, "bonds_of_the_added_Rh": "O at 1.79, O at 1.91, O at 1.94, O at 1.97, O at 2.01, O at 2.05 Å", "atoms_with_most_spin": [{"atom": "Rh108", "spin": 1.07}, {"atom": "O85", "spin": 0.56, "from_the_added_atom_angstrom": 1.8, "bonds": "Rh at 1.79, Hf at 2.27, Hf at 2.48 Å"}], "other_minima": [{"uncorrected_energy_over_this_in_hse06_ev": 0.23, "unpaired_electrons": 2}, {"uncorrected_energy_over_this_in_hse06_ev": 0.83, "unpaired_electrons": 4}], "unpaired_electrons_tried_in_either_method": [0, 2, 4], "starts": {"HSE06": 7, "r²SCAN": 23}, "largest_force_ev_per_angstrom": 0.022, "relaxed_positions_of_atoms_that_moved_over_0.15_angstrom": {"Hf8": [9.51, 3.03, 8.06], "Hf14": [3.77, 2.86, 1.12], "Hf16": [5.19, 8.14, 0.53], "Hf29": [5.33, 1.41, 3.93], "Hf33": [6.52, 3.92, 5.9], "O41": [0.82, 7.48, 10.49], "O57": [3.62, 7.07, -0.04], "O61": [4.16, 3.3, 3.44], "O62": [5.51, 10.56, 4.49], "O64": [0.2, 5.53, 0.65], "O67": [4.61, 4.86, 5.51], "O69": [8.42, 3.25, 6.36], "O76": [1.95, 3.13, 0.23], "O85": [3.11, 4.98, 1.62], "O89": [5.65, 3.98, 1.43], "O94": [10.22, 9.7, -0.23], "O102": [6.82, 2.34, 4.72], "Rh108": [2.12, 6.13, 0.68]}}, {"charge": "0", "unpaired_electrons": 1, "carriers": "on or beside the defect", "lowest_of_the_charges_tried_at_fermi_levels": "above 1.20 eV and below 1.61 eV", "formation_energy_in_r2scan_ev": 10.13, "bonds_of_the_added_Rh": "O at 1.91, O at 1.91, O at 1.98, O at 2.01, O at 2.04, O at 2.05 Å", "atoms_with_most_spin": [{"atom": "Rh108", "spin": 0.62}, {"atom": "O85", "spin": 0.21, "from_the_added_atom_angstrom": 1.9, "bonds": "Rh at 1.91, Hf at 2.10, Hf at 2.29 Å"}], "other_minima": [{"uncorrected_energy_over_this_in_hse06_ev": 0.06, "unpaired_electrons": 1}, {"uncorrected_energy_over_this_in_hse06_ev": 0.18, "unpaired_electrons": 3}], "unpaired_electrons_tried_in_either_method": [1, 3, 5], "starts": {"HSE06": 3, "r²SCAN": 16}, "largest_force_ev_per_angstrom": 0.011, "relaxed_positions_of_atoms_that_moved_over_0.15_angstrom": {"Hf14": [3.74, 2.96, 1.17], "Hf20": [1.14, 1.25, 0.17], "Hf29": [5.33, 1.42, 3.9], "Hf33": [6.51, 3.94, 5.87], "O38": [5.66, 0.99, 10.0], "O41": [0.82, 7.48, 10.47], "O46": [3.99, 3.17, 9.91], "O50": [1.86, 5.39, 9.56], "O57": [3.62, 7.08, -0.02], "O59": [3.94, 1.63, 5.43], "O61": [4.2, 3.28, 3.46], "O62": [5.51, 10.56, 4.46], "O63": [1.78, 7.29, 2.28], "O64": [0.19, 5.56, 0.66], "O67": [4.59, 4.86, 5.51], "O76": [1.95, 3.12, 0.22], "O79": [7.52, 10.05, 10.44], "O85": [3.21, 4.93, 1.68], "O89": [5.71, 3.97, 1.45], "O94": [10.25, 9.7, -0.22], "O102": [6.83, 2.33, 4.73], "O104": [3.27, 0.82, -0.18], "Rh108": [2.12, 6.15, 0.69]}}, {"charge": "−1", "unpaired_electrons": 0, "carriers": "on or beside the defect", "lowest_of_the_charges_tried_at_fermi_levels": "above 1.61 eV and below 2.53 eV", "formation_energy_in_r2scan_ev": 11.18, "correction_included_in_hse06_ev": 0.19, "bonds_of_the_added_Rh": "O at 2.00, O at 2.02, O at 2.02, O at 2.04, O at 2.11 Å", "other_minima": [{"uncorrected_energy_over_this_in_hse06_ev": 0.2, "unpaired_electrons": 2}, {"uncorrected_energy_over_this_in_hse06_ev": 0.3, "unpaired_electrons": 0}, {"uncorrected_energy_over_this_in_hse06_ev": 1.24, "unpaired_electrons": 2}], "unpaired_electrons_tried_in_either_method": [0, 2, 4], "starts": {"HSE06": 4, "r²SCAN": 23}, "largest_force_ev_per_angstrom": 0.024, "relaxed_positions_of_atoms_that_moved_over_0.15_angstrom": {"Hf4": [8.67, 0.6, 9.71], "Hf8": [9.42, 3.5, 7.53], "Hf13": [7.26, 6.6, 8.46], "Hf16": [4.9, 7.96, 0.39], "Hf18": [9.96, 6.11, 1.98], "Hf19": [1.25, 5.96, 6.56], "Hf25": [8.87, 1.21, 4.92], "Hf29": [5.59, 1.33, 4.08], "Hf34": [0.69, 8.62, 1.2], "Hf35": [8.14, 6.45, 5.21], "O36": [8.68, 4.45, 1.32], "O37": [10.1, 8.16, 1.67], "O39": [9.74, 5.73, 3.98], "O41": [0.55, 7.58, 10.17], "O44": [9.01, 8.24, 4.24], "O45": [1.27, 2.36, 4.64], "O47": [5.86, 7.97, 7.65], "O50": [1.53, 5.49, 8.77], "O52": [-0.06, 7.07, 7.73], "O53": [10.49, 0.12, 8.94], "O57": [3.53, 6.75, -0.27], "O60": [-0.18, 3.76, 9.07], "O61": [5.06, 3.3, 4.04], "O63": [1.41, 6.88, 2.32], "O64": [-0.13, 5.6, 0.56], "O66": [7.29, 9.35, 1.83], "O67": [4.38, 5.01, 5.48], "O68": [10.0, 1.87, 6.4], "O69": [8.35, 4.34, 5.95], "O74": [10.89, 4.68, 6.28], "O75": [7.96, 2.26, 8.65], "O77": [7.33, 0.49, 3.21], "O78": [8.34, 7.62, 6.92], "O79": [7.51, 10.19, 10.37], "O80": [1.62, 4.89, 4.86], "O83": [6.47, 5.8, 6.69], "O85": [3.23, 4.29, 2.37], "O88": [6.74, 5.42, 4.09], "O89": [5.67, 3.94, 1.38], "O90": [3.57, 8.64, 1.84], "O91": [2.5, 3.56, 7.09], "O92": [8.81, 5.24, 8.4], "O93": [8.22, 1.55, 0.79], "O94": [10.27, 9.77, -0.23], "O95": [8.15, 10.46, 5.4], "O102": [7.03, 2.08, 5.27], "O103": [10.5, 11.1, 3.96], "O107": [11.25, 4.33, 2.23], "Rh108": [1.56, 5.02, 1.5]}}, {"charge": "−2", "unpaired_electrons": 1, "carriers": "on or beside the defect", "lowest_of_the_charges_tried_at_fermi_levels": "above 2.53 eV and below 3.96 eV", "formation_energy_in_r2scan_ev": 13.05, "correction_included_in_hse06_ev": 0.54, "bonds_of_the_added_Rh": "O at 2.06, O at 2.06, O at 2.09, O at 2.16, O at 2.43 Å", "atoms_with_most_spin": [{"atom": "Rh108", "spin": 0.87}], "other_minima": [{"uncorrected_energy_over_this_in_hse06_ev": 0.69, "unpaired_electrons": 3}], "unpaired_electrons_tried_in_either_method": [1, 3], "starts": {"HSE06": 2, "r²SCAN": 20}, "largest_force_ev_per_angstrom": 0.031, "relaxed_positions_of_atoms_that_moved_over_0.15_angstrom": {"Hf4": [8.68, 0.62, 9.74], "Hf8": [9.46, 3.52, 7.55], "Hf10": [10.86, 3.99, 4.39], "Hf13": [7.28, 6.6, 8.46], "Hf16": [4.96, 8.01, 0.36], "Hf19": [1.24, 5.96, 6.56], "Hf25": [8.87, 1.17, 4.99], "Hf29": [5.61, 1.34, 4.08], "Hf34": [0.72, 8.61, 1.22], "Hf35": [8.15, 6.47, 5.21], "O36": [8.64, 4.42, 1.24], "O39": [9.73, 5.76, 4.01], "O41": [0.59, 7.61, 10.15], "O44": [9.0, 8.27, 4.26], "O45": [1.23, 2.34, 4.66], "O47": [5.87, 7.95, 7.67], "O50": [1.55, 5.51, 8.76], "O52": [-0.05, 7.09, 7.74], "O53": [10.5, 0.12, 8.96], "O57": [3.61, 6.81, -0.32], "O59": [3.87, 1.52, 5.24], "O60": [-0.16, 3.77, 9.1], "O61": [5.15, 3.31, 4.02], "O63": [1.66, 7.04, 2.26], "O64": [-0.08, 5.66, 0.59], "O66": [7.29, 9.33, 1.84], "O67": [4.39, 4.99, 5.48], "O68": [10.04, 1.86, 6.44], "O69": [8.37, 4.32, 5.95], "O74": [10.88, 4.69, 6.31], "O75": [7.98, 2.27, 8.65], "O77": [7.33, 0.48, 3.22], "O78": [8.36, 7.63, 6.93], "O79": [7.55, 10.17, 10.4], "O80": [1.57, 4.87, 4.85], "O83": [6.49, 5.8, 6.69], "O85": [3.28, 4.24, 2.46], "O88": [6.76, 5.43, 4.09], "O89": [5.68, 3.95, 1.34], "O90": [3.76, 8.71, 1.89], "O91": [2.49, 3.57, 7.07], "O92": [8.84, 5.25, 8.42], "O93": [8.21, 1.56, 0.79], "O94": [10.29, 9.76, -0.2], "O102": [7.03, 2.05, 5.31], "O103": [10.48, 11.08, 3.98], "O106": [3.88, 8.84, 9.38], "Rh108": [1.7, 5.11, 1.45]}}, {"charge": "−3", "unpaired_electrons": 2, "carriers": "on or beside the defect", "lowest_of_the_charges_tried_at_fermi_levels": "above 3.96 eV", "formation_energy_in_r2scan_ev": 16.13, "correction_included_in_hse06_ev": 1.01, "bonds_of_the_added_Rh": "O at 2.22, O at 2.27, O at 2.35, O at 2.37 Å", "atoms_with_most_spin": [{"atom": "Rh108", "spin": 1.76}], "other_minima": [{"uncorrected_energy_over_this_in_hse06_ev": 0.22, "unpaired_electrons": 0}], "unpaired_electrons_tried_in_either_method": [0, 2, 4], "starts": {"HSE06": 2, "r²SCAN": 16}, "largest_force_ev_per_angstrom": 0.044, "relaxed_positions_of_atoms_that_moved_over_0.15_angstrom": {"Hf3": [10.79, 9.14, 4.64], "Hf4": [8.68, 0.6, 9.75], "Hf8": [9.46, 3.5, 7.6], "Hf10": [10.73, 4.0, 4.44], "Hf13": [7.27, 6.6, 8.47], "Hf14": [3.81, 2.8, 1.07], "Hf15": [2.87, 3.45, 5.07], "Hf19": [1.27, 5.89, 6.59], "Hf25": [8.87, 1.14, 5.05], "Hf29": [5.7, 1.38, 4.07], "Hf34": [0.72, 8.59, 1.25], "Hf35": [8.16, 6.5, 5.22], "O36": [8.56, 4.38, 1.27], "O39": [9.71, 5.77, 4.01], "O44": [9.0, 8.26, 4.26], "O45": [1.13, 2.34, 4.66], "O47": [5.88, 7.94, 7.69], "O50": [1.56, 5.51, 8.83], "O52": [-0.01, 7.08, 7.75], "O53": [10.55, 0.11, 9.01], "O57": [3.56, 6.86, -0.24], "O58": [9.37, 2.57, 3.69], "O59": [3.93, 1.64, 5.16], "O60": [-0.15, 3.76, 9.12], "O61": [5.77, 3.34, 3.84], "O64": [-0.16, 5.65, 0.58], "O66": [7.29, 9.32, 1.84], "O67": [4.44, 4.83, 5.37], "O68": [10.07, 1.85, 6.47], "O69": [8.43, 4.28, 5.91], "O74": [10.86, 4.7, 6.35], "O75": [8.0, 2.26, 8.67], "O76": [1.96, 3.18, 0.29], "O77": [7.36, 0.47, 3.22], "O78": [8.37, 7.63, 6.95], "O79": [7.54, 10.15, 10.39], "O80": [1.44, 4.9, 4.81], "O83": [6.5, 5.78, 6.7], "O85": [3.38, 3.88, 2.91], "O88": [6.76, 5.59, 4.13], "O89": [5.52, 4.03, 1.28], "O91": [2.4, 3.74, 7.01], "O92": [8.84, 5.24, 8.41], "O93": [8.19, 1.54, 0.78], "O94": [10.27, 9.77, -0.18], "O95": [8.12, 10.41, 5.43], "O102": [7.04, 1.93, 5.5], "O103": [10.47, 11.06, 4.01], "Rh108": [1.93, 5.1, 1.5]}}]}